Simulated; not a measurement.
{"material": "amorphous Sb₃₄Ge₁₇Se₄₉", "nominal_atomic_percent": {"Ge": 17.0, "Sb": 34.0, "Se": 49.0}, "how_its_cells_were_made": "A learned potential (a NEP) cooled 6 melts of about 100 atoms (starting temperature 1200 K) at 0.7 K/ps, under 0.3 GPa, and another, PET-MAD, annealed them. VASP, in r²SCAN+rVV10 without spin, then relaxed each glass's atoms and volume at 0 K. The melts were cooled under a load, which was chosen to bring six trial glasses near their measured densities. So fast a quench leaves more disorder than a real glass has, and the composition may really crystallise or unmix.", "cell": "Number 3 of 6. One cell's values scatter about the glass's.", "atoms_in_the_cell": {"Ge": 17, "Sb": 34, "Se": 49}, "structure": {"method": "A learned potential's quench, last relaxed in r²SCAN+rVV10 by our DFT code.", "cubic_cell_side_angstrom": 14.338, "positions_angstrom": {"Ge": [[8.92, 1.09, 14.22], [6.97, 12.38, 6.96], [0.19, 0.79, 10.67], [8.05, 9.93, 4.67], [5.07, 6.67, 10.34], [0.81, 5.46, 0.63], [5.94, 4.05, 0.75], [4.98, 13.22, 1.3], [11.04, 8.03, 4.69], [14.19, 9.56, 13.26], [4.57, 6.96, 3.47], [3.39, 0.04, 6.62], [12.42, 5.44, 2.46], [0.11, 14.24, 4.53], [4.69, 5.77, 6.75], [8.13, 7.35, 1.02], [12.47, 12.36, 12.17]], "Sb": [[11.09, 5.23, 10.35], [10.73, 12.02, 6.41], [9.02, 5.46, 2.83], [5.63, 9.81, 9.42], [10.07, 4.06, 7.79], [13.34, 9.79, 9.3], [3.04, 3.08, 9.16], [4.01, 8.09, 0.2], [7.58, 10.25, 11.45], [5.36, 12.73, 9.06], [8.09, 7.44, 11.59], [7.56, 3.71, 9.16], [5.68, 3.03, 5.47], [11.49, 2.34, 3.33], [11.13, 0.42, 1.21], [9.52, 10.65, 1.51], [9.98, 7.77, 9.47], [4.08, 9.68, 6.04], [1.06, 6.58, 7.59], [5.19, 1.55, 7.93], [13.0, 2.13, 7.77], [3.46, 2.07, 3.73], [12.47, 6.29, 12.87], [13.9, 13.76, 8.42], [10.08, 1.39, 11.81], [1.86, 11.87, 2.32], [8.87, 4.05, 11.79], [7.4, 1.03, 4.21], [6.18, 13.59, 12.1], [12.27, 2.29, 13.61], [13.7, 10.84, 3.31], [0.77, 8.26, 3.95], [3.68, 10.34, 11.56], [3.61, 1.75, 13.58]], "Se": [[2.63, 0.95, 10.71], [2.91, 7.89, 12.19], [0.3, 12.06, 5.47], [11.06, 8.65, 2.38], [0.37, 4.92, 12.71], [12.21, 0.48, 5.07], [11.41, 9.37, 10.96], [6.31, 6.44, 14.03], [9.67, 8.13, 13.66], [1.43, 1.37, 6.0], [0.59, 0.08, 2.26], [12.61, 11.13, 14.32], [7.96, 13.66, 10.29], [3.46, 7.32, 8.44], [9.31, 2.78, 4.67], [10.97, 4.68, 14.23], [6.43, 4.93, 3.1], [14.03, 14.31, 12.85], [12.92, 6.57, 4.85], [7.23, 9.4, 2.02], [8.26, 14.31, 6.46], [10.57, 1.64, 8.42], [3.33, 13.53, 13.8], [8.21, 3.06, 1.03], [7.48, 13.38, 0.08], [13.72, 7.29, 1.14], [0.04, 3.92, 2.25], [4.31, 4.41, 10.96], [0.24, 11.19, 11.17], [9.23, 12.01, 3.68], [5.9, 7.7, 5.6], [1.97, 10.37, 0.14], [7.02, 6.2, 8.67], [4.14, 13.98, 4.39], [3.02, 12.27, 7.64], [11.79, 9.56, 6.33], [5.87, 1.81, 12.29], [5.05, 1.43, 1.61], [3.3, 9.56, 3.56], [8.66, 10.75, 7.47], [14.19, 7.33, 9.75], [3.11, 5.67, 0.97], [13.77, 2.99, 10.19], [2.98, 5.68, 4.85], [1.07, 8.92, 6.5], [9.08, 6.78, 5.13], [11.59, 12.69, 8.92], [5.95, 11.39, 4.99], [5.63, 10.37, 13.31]]}}, "density": {"method": "The volume that VASP's r²SCAN+rVV10 gave after the learned potential's quench.", "known_error": "It was about 4% under the measured density in 32 chalcogenide glasses and films.", "g_per_cm3": 5.21}, "thermal_conductivity": {"method": "Calculated by the harmonic theory of Allen and Feldman, in r²SCAN+rVV10 without spin, by our plane-wave PAW DFT code. That relaxed the cell's atoms again at its volume, to 0.003 eV/Å, and found its force constants by perturbation theory, at 300 eV and Γ. They were interpolated to 4×4×4 wavevectors, with the long-ranged forces of the Born charges. A mode's diffusivity sums its couplings to the others by the heat flux, and we gave that sum's delta function a Gaussian's standard deviation of 0.35 meV, which is four spacings of the lower half of the modes. The modes have Bose–Einstein statistics, and the structure is frozen at every temperature. Anharmonicity, the long free paths of sound waves, any electrons' heat and a film's interfaces are left out.", "known_error": "It usually reads low, and it failed its check on changes. For about 35 chalcogenide glasses and films at room temperature, it gave a median of about 0.75 of the measured value, and 0.6 to 1.15 for eight in ten. Most bulk selenides read about 0.7, as did Ge₂Sb₂Te₅, the best-measured film, while one laboratory's films and two Te-rich glasses mostly read high. It followed the changes among bulk Ge–Ga–Se glasses, but among like tellurides it did worse than assuming none. Other temperatures are unchecked, and many such glasses soften or crystallise below 600 K.", "at_300_k_w_per_m_k": 0.165, "along_x_y_and_z_at_300_k_w_per_m_k": [0.17, 0.155, 0.17], "by_temperature_w_per_m_k": {"100 K": 0.15, "150 K": 0.159, "200 K": 0.162, "250 K": 0.164, "300 K": 0.165, "400 K": 0.166, "500 K": 0.166, "600 K": 0.167}}, "dielectric_response": {"method": "Perturbation theory in r²SCAN+rVV10 by our DFT code, on one shifted k-point, with the ions' part from the harmonic modes at Γ. One soft mode can dominate that part in a cell.", "known_error": "These weren't checked against measurements, and defect levels in a quenched cell's gap can inflate them. In 99 chalcogenide cells the electronic constant was a median 6% above that of a method in VASP, and the static one 9%. In this cell, the program warned that the k-points may be too few for this response.", "electronic_dielectric_constant": 12.8, "static_dielectric_constant": 27.2, "mean_born_charges_e": {"Ge": 2.49, "Sb": 1.99, "Se": -2.25}}, "run_times": ["r²SCAN+rVV10 relaxation, perturbation theory with a field and Allen–Feldman sums in our DFT code (100 atoms): 1,077 s on 16 vCPUs (AMD EPYC)."]}